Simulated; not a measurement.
{"formula": "Sb2O3", "space_group": "Pccn", "property": "point defect", "of": {"defect": "F on O's site", "site": ["O", "4c", 0.25, 0.25, 0.5247]}, "method": {"name": "DD-RSH-CAM supercell at one k-point, with the atoms held where r²SCAN left them after a search in PBEsol, and corrected for its size", "program": "VASP 6.6.1, with our DFT code for the band gap and the permittivities, and pydefect 0.10.1 for the correction", "known_error": "Seventeen donors' levels were 0.19 eV from measured ones on average, but the six deeper than 0.1 eV were 0.4 off and the worst 1.7."}, "notes": ["VASP then ran DD-RSH-CAM on four of the defect's structures and on the perfect cell, with the atoms held. Those are the states that were stable in r²SCAN or might become so, and the hybrid hasn't tested any other charge. The valence-band top is the perfect cell's highest level, moved by r²SCAN's step from its k-point to the true top, and the gap of 3.9 eV is DD-RSH-CAM's by our DFT code. These values leave out spin–orbit coupling, which hardly changes the ground state's gap. DD-RSH-CAM's share of exact exchange falls from 100% at short range to 21% at long range, which is the inverse of the crystal's electronic permittivity, and is half way between at 0.4 Å.", "In our tests on nine oxides of Zn, Cd or main-group metals, DD-RSH-CAM's gap was always wider than the measured one, by 0.7 eV on average. So this gap may be too wide, and levels may lie nearer one edge or both than is given.", "The remaining notes are on the crystal's structure and ground state.", "The gap in r²SCAN is typically 20 to 30% too narrow, by our tests."], "caution": "Some of these results are doubtful; see the notes after them.", "values": {"host_band_gap_eV": 3.85, "stable_charges": [1, -1], "transition_levels": [{"charges": "+1/-1", "above_valence_band_eV": 3.06, "below_conduction_band_eV": 0.79}]}, "structure": {"cell": {"a": 5.029, "b": 12.519, "c": 5.438}, "sites": [["Sb", "8e", 0.0465, 0.1274, 0.1786], ["O", "4c", 0.25, 0.25, 0.5247], ["O", "8e", 0.152, 0.0592, 0.8567]], "relaxed_in": "r²SCAN", "starting_structure": "a measured one from the Crystallography Open Database"}, "ground_state": {"method": "r²SCAN", "program": "our DFT code", "energy_above_hull_meV_per_atom": 0, "magnetic_order": "none"}, "notes_on_the_results": {"notes": ["Charges from +1 to −1 were calculated, in a supercell of 80 atoms whose images lie 10.9 Å apart. There, at one mean-value k-point, away from Γ, VASP relaxed twelve defect structures with PBEsol, and then, with r²SCAN, the best at each charge that the defect held. A relaxation stops, often at its first step in the second functional, once it is predicted to gain under 4 meV more in the first or 8 meV in the second, and that gain is counted. One that runs out of steps may have up to 50 meV left. The size correction (after Kumagai and Oba) uses a static permittivity taken as 13 to over 200 by axis. In our DFT code's perturbation theory with r²SCAN a polar vibration is too near zero in frequency to fix the permittivity, and that vibration is taken as real and very soft. Of two sites it is on the one that is lowest at a charge of +1, by 0.33 eV in PBEsol. Its other charges were started only there, and on another site its levels may differ.", "As the Fermi level rises through the gap, the defect's charge goes from +1 to −1. (+1/−1) lies 3.06 eV above the valence-band top and 0.79 eV below the conduction-band bottom. It takes more than one electron at once (negative U), and there the charge 0 lies 0.78 eV higher by a hydrogen-like estimate.", "Counting from the valence-band top, the study from r²SCAN's energies, in HSE06's gap of 3.2 eV, has (+1/−1) at 2.55 eV. That puts (+1/−1) 0.65 eV below HSE06's conduction-band bottom.", "At a charge of +1, it has 3 Sb at 2.26 to 2.72 Å and 4 O at 2.63 to 2.75 Å, where O had 3 Sb at 2.03 to 2.64 Å and 4 O at 2.60 to 2.72 Å. At a charge of −1, it has 3 Sb at 2.26 to 2.66 Å, where O had 2 Sb at 2.03 Å (of which 1 Sb is now 3.23 Å away), and lies 2.4 Å off the site.", "At a charge of −1, DD-RSH-CAM leaves a force of 0.9 eV/Å, net of any in the perfect cell, on an atom, so that state might gain up to some tenths of an eV by relaxing.", "At a charge of −1 it has moved so far that it is really an interstitial beside a vacancy. Only the nearest neighbours are listed, so longer bonds may be left out.", "Another form of this crystal is 2 meV per atom lower, so this one may be unstable to a distortion that this supercell can't hold.", "The remaining notes are on the crystal's structure and ground state.", "The crystal's relaxation moved far from the starting structure."]}, "run_times": {"this_property": ["Our DFT code, r²SCAN DFPT permittivity and Born charges with their ground state (20 atoms, 48 k-points, further k-points of its own for the field's response): 30 s on 16 vCPUs (AMD EPYC).", "Our DFT code, RPA@r²SCAN dielectric matrix at one q-point with its ground state (20 atoms, 4 k-points, 1,428 empty bands, 150 eV screening cutoff): 57 s on 16 vCPUs (AMD EPYC).", "Our DFT code, DD-RSH-CAM single point (20 atoms, 36 k-points): 2.2 min on 16 vCPUs (AMD EPYC).", "Our DFT code, r²SCAN single point, 2 runs (20 atoms): 8 s (36 k-points) and 15 s (120 k-points) on 4 vCPUs (AMD EPYC).", "Our DFT code, HSE06 single point (20 atoms, 36 k-points): 53 s on 16 vCPUs (AMD EPYC).", "Our DFT code, r²SCAN single point with band energies (20 atoms, 64 k-points, bands at 4 k-points): 12 s on 4 vCPUs (AMD EPYC).", "Our DFT code, r²SCAN DFPT Γ-point phonons, permittivity and Born charges with their ground state (20 atoms, 48 k-points, further k-points of its own for the field's response): 69 s on 16 vCPUs (AMD EPYC).", "Our DFT code, r²SCAN DFPT Γ-point phonons with their ground state (20 atoms, 160 k-points): 1.7 min on 16 vCPUs (AMD EPYC).", "pydefect, finite-size charge corrections, 17 runs: 3 to 5 s each on 4 vCPUs, summing to 68 s.", "Its runs, timed or not, include those on the perfect crystal, and the semilocal search for the defect's structures."]}}